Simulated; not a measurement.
{"formula": "Cu3S2", "space_group": "P-42_1m", "property": "magnetic ground state among collinear orders", "method": {"name": "r²SCAN", "program": "dft", "known_error": "On metals with no moment on V to Ni or in an f shell in our tests, it told rightly whether a magnet has a net moment or is an antiferromagnet in 4 of 7, gave moments to 7 of 18 that have no magnetic order, and made weak magnets' moments several times too large. Its competing phases and elements may have used one too. Put on one zero, their energies agreed within 0.13 meV per atom in nine of ten, but about one magnetic run in fifty ended in another state."}, "notes": ["The moments are spins alone, and a site's is that within a sphere whose radius is about 0.4 of its atom's shortest bond.", "A label such as Cu1 counts that element's sites, in the structure's order."], "caution": "Some of these results are doubtful; see the notes after them.", "values": {"magnetic_order": "ferromagnetic", "kind_of_order_is_decided_in_this_method": false, "net_moment_μB_per_formula_unit": 0.66, "magnetisation_T": 0.1, "site_moments_μB": {"Cu1": 0.16, "Cu2": 0.13, "S": 0.1}, "spin_polarisation_at_fermi_level_percent": -40, "list_of_orders": [{"order": "parallel spins", "energy_meV_per_magnetic_atom": 0}, {"order": "no moments", "energy_meV_per_magnetic_atom": 4.9}]}, "structure": {"cell": {"a": 6.163, "c": 4.029}, "sites": [["Cu", "2a", 0, 0, 0], ["Cu", "4e", 0.1466, 0.6466, 0.2631], ["S", "4e", 0.276, 0.776, 0.7527]], "relaxed_in": "r²SCAN", "starting_structure": "a calculated one from the Alexandria database"}, "ground_state": {"method": "r²SCAN", "program": "dft", "energy_above_hull_meV_per_atom": 0}, "notes_on_the_results": {"notes": ["By their coarse meshes of k-points, the list's energies can be several meV off.", "The polarisation is averaged over about 0.1 eV, and is negative since it favours the minority spin.", "The magnetic order is undecided, since a rougher run with opposed spins, which are slight within the atomic spheres, ended near or below parallel spins and wasn't followed up. The values are for the lowest of the other states. DFT often gives a metal weak moments that the real one lacks, so this one's may not be real.", "No state is clearly lower than this one, of those found from 14 collinear starts. The list's distances and energies, per Cu, are from rougher runs with fewer k-points, on the structure relaxed from parallel spins. With the full k-points, and relaxed only where that promised a gain, the best other state lies 4.6 meV per Cu higher. One rougher run, whose opposed spins are slight within the atomic spheres, ended 2.4 meV per Cu above parallel spins, and isn't counted among the other states. So their lead may be smaller."]}}